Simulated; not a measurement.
{"formula": "CuZn2GeSe4", "space_group": "I-42m", "property": "relaxed structure and formation energy", "method": {"name": "r²SCAN", "program": "dft", "known_error": "On compounds other than oxides and halides in our tests, it missed measured formation enthalpies by 0.06 eV per atom and volumes by 1.6% on average. Its competing phases and elements may have used any of our builds. Put on one zero, their energies agreed within 0.13 meV per atom in nine of ten, but about one magnetic run in fifty ended in another state."}, "notes": ["A learned potential took the relaxation's first steps, and DFT finished it. No distortion of lower symmetry was looked for, except any that an order of spins or orbitals brings, so the crystal may be unstable against one.", "The hull is built from a list of measured and predicted phases of these elements, in the same method. Most of those were relaxed by a learned potential and then loosely by DFT, which in a few left the potential's cell as it was.", "In our tests the cohesive energies of 22 transition metals missed by 0.4 eV per atom on average, and a compound carries its elements' errors in proportion.", "The states at the Fermi level are averaged over about 0.1 eV.", "The formation energy is relative to fcc Cu, hcp Zn, diamond Ge and trigonal Se.", "Our list of phases has no other structure of this formula, so none was compared."], "structure": {"cell": {"a": 5.717, "c": 11.38}, "sites": [["Cu", "2a", 0, 0, 0], ["Zn", "4d", 0, 0.5, 0.25], ["Ge", "2b", 0, 0, 0.5], ["Se", "8i", 0.2365, 0.2365, 0.1264]], "relaxed_in": "r²SCAN", "before_relaxation": {"source": "a calculated one from the Alexandria database", "space_group": "I-42m", "cell": {"a": 5.783, "c": 11.55}, "sites": [["Cu", "2a", 0, 0, 0], ["Zn", "4d", 0, 0.5, 0.25], ["Ge", "2b", 0, 0, 0.5], ["Se", "8i", 0.2363, 0.2363, 0.1261]]}}, "values": {"formation_energy_eV_per_atom": -0.472, "energy_above_hull_meV_per_atom": 98, "cohesive_energy_eV_per_atom": 3.08, "band_gap_eV": 0.0, "states_at_fermi_level_per_eV_per_atom": 0.46, "unenhanced_sommerfeld_coefficient_mJ_per_K2_per_mol_of_atoms": 1.09, "density_g_per_cm3": 5.2, "volume_Å3_per_atom": 23.25, "magnetic_order": "none", "dimensions_of_bonding": 3, "is_polar": false, "nearest_neighbours_Å": {"Cu–Se": 2.39, "Zn–Se": 2.47, "Ge–Se": 2.57}, "neighbours": {"Cu": "4 Se at 2.39 Å [CuSe₄ tetrahedron]", "Zn": "4 Se at 2.47 Å [ZnSe₄ tetrahedron]", "Ge": "4 Se at 2.57 Å [GeSe₄ tetrahedron]", "Se": "1 Cu at 2.39 Å, 2 Zn at 2.47 Å and 1 Ge at 2.57 Å"}, "lowest_mixture_of_other_formulas": [{"formula": "ZnSe", "space_group": "F-43m", "share_of_atoms": 0.5, "formation_energy_eV_per_atom": -0.851, "structure_is_from": "the Materials Project"}, {"formula": "Cu5Ge2Se7", "space_group": "C2", "share_of_atoms": 0.35, "formation_energy_eV_per_atom": -0.311, "structure_is_by_analogy": true}, {"formula": "GeSe2", "space_group": "P2_1/c", "share_of_atoms": 0.113, "formation_energy_eV_per_atom": -0.317, "structure_is_from": "the Materials Project"}, {"formula": "Ge", "share_of_atoms": 0.037}], "energy_above_that_mixture_meV_per_atom": 98}, "notes_on_the_results": {"notes": ["Through its 4 Se, Cu shares corners with 8 Zn and 4 Ge. Through its 4 Se, Zn shares corners with 4 Cu, 4 Zn (Zn–Se–Zn 110°) and 4 Ge. Through its 4 Se, Ge shares corners with 4 Cu and 8 Zn.", "No lower state came from starting with parallel spins. The relaxation ended with a net 0.21 μB in its cell of 8 atoms, which counts as only a trace, so the final run had no spin."]}, "run_times": {"relaxation_and_ground_state": ["The learned potential PET-MAD, first guess at the structure, which DFT may not use (8 atoms): 10 s on 4 vCPUs (Intel Xeon).", "r²SCAN single point, 5 runs (8 atoms): from 12 s (200 k-points, light settings) to 22 s (200 k-points, spin-polarised, light settings) on 4 vCPUs (AMD EPYC), summing to 93 s.", "r²SCAN relaxation (8 atoms, 200 k-points, spin-polarised, 4 steps): 16 s on 16 vCPUs (AMD EPYC).", "r²SCAN single point with band energies (8 atoms, 245 k-points, bands at 105 k-points): 34 s on 4 vCPUs (AMD EPYC).", "Together these used 13 vCPU-minutes."]}}